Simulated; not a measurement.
{"formula": "La2Ag4InGa3", "space_group": "P-4m2", "property": "electric field gradients and quadrupole couplings", "method": {"name": "r²SCAN", "program": "dft", "known_error": "In our tests on 74 crystals, 83 quadrupole couplings of various elements lay typically 10% from the measured ones, and within 25% four times in five, though small ones can be far off."}, "notes": ["The gradients are for atoms at rest. Vzz is the tensor's principal value of largest size. A coupling is the size of eQVzz/h, for the isotope's tabulated quadrupole moment Q (Stone, IAEA, INDC(NDS)-0833, 2021). A site's number counts its element's sites in the structure's order.", "Spin–orbit coupling is left out, which can move the gradients at and beside In. In our tests it moved some heavy elements' by next to nothing, and Bi's in Bi₂Se₃ by over half."], "caution": "Some of these results are doubtful; see the notes after them.", "structure": {"cell": {"a": 4.451, "c": 11.077}, "sites": [["La", "2g", 0, 0.5, 0.2403], ["Ag", "1a", 0, 0, 0], ["Ag", "1b", 0.5, 0.5, 0], ["Ag", "2g", 0, 0.5, 0.643], ["In", "1c", 0.5, 0.5, 0.5], ["Ga", "1d", 0, 0, 0.5], ["Ga", "2g", 0, 0.5, 0.872]], "relaxed_in": "r²SCAN", "starting_structure": "a calculated one from the Alexandria database"}, "values": {"sites": {"La": {"Vzz_1e21_V_per_m2": 5.31, "asymmetry": 0.19, "isotope": "139La", "quadrupole_coupling_size_MHz": 26.5, "highest_NQR_line_MHz": 5.65}, "Ag1": {"Vzz_1e21_V_per_m2": -1.52, "asymmetry": 0.0}, "Ag2": {"Vzz_1e21_V_per_m2": -1.44, "asymmetry": 0.0}, "Ag3": {"Vzz_1e21_V_per_m2": -0.47, "asymmetry": 0.57}, "In": {"Vzz_1e21_V_per_m2": -9.34, "asymmetry": 0.0, "isotope": "115In", "quadrupole_coupling_size_MHz": 174, "highest_NQR_line_MHz": 29.1}, "Ga1": {"Vzz_1e21_V_per_m2": -4.17, "asymmetry": 0.0, "Vzz_axis": "along c", "isotope": "69Ga", "quadrupole_coupling_size_MHz": 17.3, "highest_NQR_line_MHz": 8.63}, "Ga2": {"Vzz_1e21_V_per_m2": 1.25, "asymmetry": 0.05, "Vzz_axis": "along c (towards a neighbouring Ag)", "isotope": "69Ga", "quadrupole_coupling_size_MHz": 5.17, "highest_NQR_line_MHz": 2.58}}}, "ground_state": {"method": "r²SCAN", "program": "dft", "energy_above_hull_meV_per_atom": 59, "magnetic_order": "none"}, "notes_on_the_results": {"notes": ["By Löwdin's projections, Ga1's p orbital along the axis of Vzz holds 0.92 electrons, and the two across it 0.75 each on average; Ga2's p orbital along the axis of Vzz holds 0.86 electrons, and the two across it 0.90 each on average. These counts move charge from anions to cations, so they compare only between sites with like neighbours, and to about 0.03 electron. In our tests an imbalance of under 0.2 electron followed the gradient poorly.", "At La, Ag1, Ag2, Ag3 and In, a coarser mesh of k-points may change the gradient by up to a quarter, or by 0.04 × 10²¹ V/m² where it is small."]}, "run_times": {"this_property": ["r²SCAN single point with electric field gradients (10 atoms, 1,690 k-points): 32 s on 16 vCPUs (AMD EPYC).", "r²SCAN single point with electric field gradients (10 atoms, 784 k-points): 61 s on 4 vCPUs (AMD EPYC).", "r²SCAN single point (10 atoms, 384 k-points): 51 s on 4 vCPUs (AMD EPYC).", "Together these used 16 vCPU-minutes."]}}